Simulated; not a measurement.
{"film": "amorphous Ga–Zn oxide (Ga:Zn = 5:1)", "defect": "an added H₂ molecule", "series": "H₂ molecules in amorphous Ga–Zn oxide (Ga:Zn = 5:1), from site to site", "method": "Plane-wave PAW DFT in our DFT code, at the one k-point (¼, ¼, ¼) and at the film's own fixed lattice. r²SCAN found the structures, with the middle of a smooth cutoff at 330 eV in the searches and then at 540 eV. HSE06, DD-PBE0 and HISS are single points at those structures, at 510 eV. DD-PBE0 has 1/ε∞ = 0.309 of exact exchange, by the film's calculated ε∞, and HISS is a double range-separated hybrid. An even number of electrons was relaxed without spin, and then tested for a lower magnetic state in r²SCAN, but in the hybrids only at saddles with a narrow gap. \"HSE06, relaxed\" is no single point, but has each structure converged again in HSE06. At each charge DFT relaxed starting structures about the site, and for a full shell that stayed there a learned potential proposed more. The lowest form at the site was taken, which needn't be the lowest in the cell. Where hops were searched, it then settled, step by step, into any lower minimum that it reaches with its electrons kept, either over less than 0.2 eV or, if that minimum is no hop away, by a way no higher than its lowest hop. Values are for the settled form unless they say otherwise. Only intact H₂ was searched, and a split pair may lie lower. Its turning is treated as a harmonic vibration, which is crude in a wide void. A formation energy has the Fermi level at the conduction edge, counts O from ½O₂ and H from ½H₂ at rest, and has Kumagai and Oba's correction for a charge's images. A level (q/q′) is the Fermi level at which those charges tie. Levels are counted from the same method's conduction edge in the perfect cell, with its atoms at rest, so a negative one is in the gap and a positive one in the band. That edge is at Γ, from a 2×2×2 mesh. Electrons that spread over more than a quarter of the atoms are the band's, and give no value. Atoms' shares and charges, lengths and harmonic wavenumbers are r²SCAN's. A free energy adds the ideal gas and three modes for each atom that comes or goes, and no other change in the film's vibrations or edges. To see whether the glass itself had relaxed, each full shell's form was undone, with any missing O put back in the best of up to 25 holes. A form one hop away wasn't, and may include such a gain. It's the end of one of the lowest few hops, and others may end lower. In, Ga and Zn count as bonded to O within 2.65, 2.35 and 2.5 Å, and to H within 2.45, 2.2 and 2.25. A bond to O is broken or made if it passes that by 0.15 Å on both sides. Coordinates are in Å from the O, the vacant site, the H or the middle of two H.", "film's_making": "The film is modelled by 8 cubic, periodic and stoichiometric cells of 174 atoms, with no surface and no hydrogen of their own. A learned potential cooled each from a melt, at 10 K/ps from 1,900 to 700 K, at no pressure. r²SCAN relaxed the cells to zero pressure, though a cube keeps a shear stress of about 1 GPa, and aged them: it put a vacancy (neutral, and +2) or a proton at each O, or a hydride beside each metal atom, relaxed, undid that and relaxed again, and kept any form that was over 0.04 eV lower with no O–O or metal–metal bond. A wider search can still find lower ones. A sputtered or ALD film isn't made so, and its structure may differ.", "known_errors": "At 34 sites r²SCAN's search was repeated with twice the effort and another seed. Of their 60 forms, 49 kept their energy within 0.05 eV. Seven came out lower, by up to 0.4 eV (about 30% of r²SCAN's gap), and four higher, by up to 0.75. Forms in five compositions were relaxed again in cells eight times as large, in r²SCAN at the lower cutoff and with no new search. Some bare vacancies then gave their electrons to the band, and fell by 0.4 to 1.5 eV (30% of r²SCAN's gap or more), so the small cell can hold forms that a film wouldn't. They were all three neutral ones whose filled level lay within 0.3 eV of the conduction edge, three of 13 from there to 0.7, and seven of nine at +1 within 0.6, but none of 13 deeper forms. With electrons kept at the defect, 39 levels moved by 0.05 eV (root mean square; 4% of that gap), and 81 formation energies by 0.06, but 20 others, in which more than five atoms move over 0.5 Å, by 0.18 (15%). At the same structures, 16 r²SCAN levels differed in VASP by 0.04 eV, and 40 formation energies by 0.07 (root mean squares; 3 and 5% of the gap). From each method's conduction edge, 29 levels lay on average 0.57 eV higher in r²SCAN than in the RPA with G₀W₀'s edge, and 0.40 higher in HSE06 (19 and 14% of G₀W₀'s gap). DD-PBE0's and HISS's differed from the RPA's by 2 and 5% of it (root mean squares), though their gaps are 17% wider.", "lab_check": "We found no measured energy of H₂ in such a film, so that is unchecked. In crystalline ZnO, r²SCAN's harmonic H–H stretch was 1.4% under the one that measured lines imply.", "cell": {"atoms": "Ga60 Zn12 O102", "side_Å": 12.77, "film's_density_g/cm³": 5.2}, "site": "cell 1, site 98, an O that was chosen beside its cell's widest void", "cell's_gap_eV": {"r²SCAN": 2.16, "HSE06": 3.38, "DD-PBE0": 4.69, "HISS": 4.34, "HSE06, relaxed": 3.43}, "charges": [{"charge": "0", "starting_structures": "32, of which 2 went to another place or bonding", "hydrogen_is": "H₂", "hydrogen": [{"nearest_O_Å": 2.352, "other_H_Å": 0.745, "Bader_charge_e": -0.03}, {"nearest_O_Å": 2.254, "other_H_Å": 0.745, "Bader_charge_e": 0.02}], "from_the_chosen_site_Å": 2.56, "film's_change": {"furthest_move": "O by 0.09 Å"}, "atoms_within_3.5_Å_xyz": "H 0.06 -0.32 -0.17; H -0.06 0.32 0.17; O 0.34 2.03 1.60; O -1.98 -1.76 -0.07; O 0.55 -2.05 -1.70; O 2.47 1.21 0.29; Ga 1.76 0.93 2.07; O -2.25 1.51 -1.00; O 1.38 0.82 -2.46; Ga -2.89 -0.24 -0.66; O 1.25 -0.66 2.82; Ga 2.89 0.53 -1.37; Ga -1.66 -2.21 1.74; O -0.05 -3.03 1.45; Ga -1.07 -2.90 -1.33; Ga 2.18 -2.44 -0.90; Zn 0.61 -0.80 -3.32; Ga 1.74 3.00 0.26; O -2.63 1.04 2.05", "H's_wavenumbers_cm⁻¹": [4335, 559, 528, 397, 359, 221], "formation_energy_eV": {"r²SCAN": 0.13, "HSE06": 0.24, "DD-PBE0": 0.22, "HISS": 0.19, "HSE06, relaxed": 0.24}, "to_add_for_a_free_energy_eV": {"for its H, against 0.05 bar of H₂": {"100 °C": 0.59, "250 °C": 0.8, "400 °C": 1.0}}}], "note_on_the_runs": "A run of rough relaxations has up to four, with the time of all and the steps of the longest.", "run_times": ["rough r²SCAN relaxations of a search, in our DFT code, 11 runs (174 to 176 atoms): 63 to 1,014 s each on 4 vCPUs (AMD EPYC, Intel Xeon).", "relaxations with a learned potential, and not DFT (176 atoms): 3 s on one shared H100.", "r²SCAN relaxation and single point, in our DFT code, 2 runs (174 to 176 atoms): 324 to 617 s each on 8 vCPUs (Intel Xeon).", "single points in HSE06, DD-PBE0, HISS, with the search for lower states, in our DFT code, 2 runs (174 to 176 atoms): 40 to 42 s each on one H100.", "HSE06 relaxation and single point, in our DFT code, 2 runs (174 to 176 atoms): 22 to 29 s each on one H100.", "r²SCAN force constants by finite differences, in our DFT code (176 atoms): 1,279 s on 8 vCPUs (Intel Xeon).", "the molecule H₂ in each method, in our DFT code (2 atoms): 41 s on one H200.", "single points in r²SCAN, HSE06, DD-PBE0, HISS, with the search for lower states, in our DFT code (174 atoms): 123 s on one H100.", "single points in HSE06, with the search for lower states, in our DFT code (174 atoms): 44 s on one H100."]}